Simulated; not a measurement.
{"formula": "Ti6O2N", "space_group": "Pnnm", "property": "band gap", "method": {"name": "HSE06, without phonons or spin–orbit coupling", "program": "dft", "known_error": "In our tests HSE06 closed several narrow gaps, of up to 0.3 eV, and an optical one of 0.75 eV. A zero can also be false where the real crystal has a lower symmetry."}, "notes": ["The calculation keeps the crystal's symmetry, so it could miss a gap that needs orbitals or charges to order, or atoms to pair."], "values": {"band_gap_eV": 0.0}, "structure": {"cell": {"a": 4.744, "b": 5.148, "c": 8.933}, "sites": [["Ti", "4g", 0.2611, 0.175, 0], ["Ti", "8h", 0.2471, 0.1628, 0.3327], ["O", "4e", 0, 0, 0.1605], ["N", "2c", 0, 0.5, 0]], "relaxed_in": "r²SCAN", "starting_structure": "a calculated one from the Alexandria database"}, "ground_state": {"method": "r²SCAN", "program": "dft", "energy_above_hull_meV_per_atom": 11, "band_gap_eV": 0.0, "magnetic_order": "none"}, "run_times": {"this_property": ["HSE06 single point with band energies (18 atoms, 64 k-points, bands at 5 k-points): 39 s on 16 vCPUs (AMD EPYC).", "HSE06 single point (18 atoms, 64 k-points): 56 s on 16 vCPUs (Intel Xeon).", "Together these used 25 vCPU-minutes."]}}